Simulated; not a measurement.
{"formula": "Bi7Ta3O18", "space_group": "P1", "property": "infrared spectrum", "method": {"name": "r²SCAN, from the harmonic vibrations at Γ and the Born charges", "program": "dft", "known_error": "In our tests of r²SCAN on 200 measured infrared and Raman lines of 41 crystals, half of the frequencies were within 1.6% and nine in ten within 7%, soft ones worst, but no intensity was compared with a measurement."}, "notes": ["By symmetry, the optical modes are 165A, seen in both Raman and infrared spectra.", "Only a few kinds of bond are examined in naming a mode's motion, so it may also stretch others.", "The lines are at their harmonic, transverse frequencies. Stability away from Γ wasn't calculated. Intensities are areas, averaged over directions and for a mole of the formula as it's written. A relative one has the largest as 100. Only the main shares of the kinetic energy are given.", "r²SCAN can greatly overstate the polar distortion of a salt of Pb or Bi, and the frequencies and the static permittivity may then be well off.", "The values leave out spin–orbit coupling.", "The remaining notes are on the crystal's structure and ground state.", "With spin–orbit coupling a gap in r²SCAN is usually too narrow, so it needn't be nearer the real one than the gap without."], "caution": "The crystal's structure or ground state is in some doubt; see the notes after the results.", "structure": {"cell": {"a": 6.655, "b": 7.613, "c": 16.687, "alpha": 103.15, "beta": 94.23, "gamma": 90.06}, "sites": [["Bi", "1a", 0, 0, 0], ["Bi", "1a", 0.0025, 0.4811, 0.9764], ["Bi", "1a", 0.132, 0.0336, 0.5845], ["Bi", "1a", 0.1297, 0.5413, 0.6197], ["Bi", "1a", 0.2998, 0.9045, 0.7992], ["Bi", "1a", 0.3573, 0.3889, 0.7959], ["Bi", "1a", 0.4681, 0.7556, 0.016], ["Bi", "1a", 0.4751, 0.2534, 0.0173], ["Bi", "1a", 0.6162, 0.8046, 0.616], ["Bi", "1a", 0.6292, 0.2927, 0.5884], ["Bi", "1a", 0.669, 0.0984, 0.2009], ["Bi", "1a", 0.7206, 0.5939, 0.1897], ["Bi", "1a", 0.9013, 0.7033, 0.4116], ["Bi", "1a", 0.9587, 0.2159, 0.4048], ["Ta", "1a", 0.1915, 0.8427, 0.188], ["Ta", "1a", 0.1952, 0.341, 0.1902], ["Ta", "1a", 0.418, 0.4611, 0.4167], ["Ta", "1a", 0.4237, 0.9566, 0.4119], ["Ta", "1a", 0.828, 0.6462, 0.7936], ["Ta", "1a", 0.8334, 0.1417, 0.7908], ["O", "1a", 0.1228, 0.579, 0.7598], ["O", "1a", 0.1276, 0.1781, 0.7781], ["O", "1a", 0.1179, 0.505, 0.434], ["O", "1a", 0.1239, 0.9272, 0.4443], ["O", "1a", 0.1348, 0.5978, 0.2007], ["O", "1a", 0.1625, 0.3143, 0.0606], ["O", "1a", 0.1655, 0.739, 0.0616], ["O", "1a", 0.2421, 0.0777, 0.1605], ["O", "1a", 0.2882, 0.8222, 0.6656], ["O", "1a", 0.303, 0.9275, 0.2993], ["O", "1a", 0.3086, 0.9812, 0.9652], ["O", "1a", 0.3179, 0.3677, 0.2978], ["O", "1a", 0.316, 0.4717, 0.9347], ["O", "1a", 0.333, 0.3243, 0.6473], ["O", "1a", 0.3575, 0.2192, 0.4375], ["O", "1a", 0.4568, 0.9779, 0.5372], ["O", "1a", 0.4601, 0.563, 0.5369], ["O", "1a", 0.4711, 0.6983, 0.3952], ["O", "1a", 0.4912, 0.3664, 0.156], ["O", "1a", 0.4913, 0.7872, 0.1577], ["O", "1a", 0.5472, 0.1005, 0.8026], ["O", "1a", 0.553, 0.7032, 0.8035], ["O", "1a", 0.6449, 0.0378, 0.0725], ["O", "1a", 0.6947, 0.0068, 0.4012], ["O", "1a", 0.6992, 0.4034, 0.4058], ["O", "1a", 0.7378, 0.5294, 0.0644], ["O", "1a", 0.7766, 0.5397, 0.6687], ["O", "1a", 0.7744, 0.1382, 0.6723], ["O", "1a", 0.798, 0.41, 0.8208], ["O", "1a", 0.8812, 0.7813, 0.5385], ["O", "1a", 0.8872, 0.8817, 0.764], ["O", "1a", 0.9038, 0.1604, 0.912], ["O", "1a", 0.9113, 0.8939, 0.197], ["O", "1a", 0.9153, 0.2987, 0.2016], ["O", "1a", 0.9311, 0.7474, 0.9066], ["O", "1a", 0.9693, 0.2572, 0.533]], "relaxed_in": "r²SCAN", "starting_structure": "a measured one from the Crystallography Open Database"}, "values": {"infrared_active_lines": 165, "strongest_line_cm-1": 139, "its_intensity_km_per_mol": 2328, "total_intensity_km_per_mol": 42383, "highest_polar_longitudinal_frequency_cm-1": 910, "lines": [{"frequency_cm-1": 22, "symmetry": "A", "relative_intensity": 0, "raman_active": true, "kinetic_energy": "Bi 59%, Ta 24%, O 17%"}, {"frequency_cm-1": 28, "symmetry": "A", "relative_intensity": 0, "raman_active": true, "kinetic_energy": "Bi 78%, Ta 15%"}, {"frequency_cm-1": 33, "symmetry": "A", "relative_intensity": 3, "raman_active": true, "kinetic_energy": "Bi 83%"}, {"frequency_cm-1": 36, "symmetry": "A", "relative_intensity": 2, "raman_active": true, "kinetic_energy": "Bi 73%, O 19%"}, {"frequency_cm-1": 38, "symmetry": "A", "relative_intensity": 0, "raman_active": true, "kinetic_energy": "Bi 83%"}, {"frequency_cm-1": 40, "symmetry": "A", "relative_intensity": 0, "raman_active": true, "kinetic_energy": "Bi 74%, Ta 17%"}, {"frequency_cm-1": 43, "symmetry": "A", "relative_intensity": 0, "raman_active": true, "kinetic_energy": "Bi 67%, Ta 28%"}, {"frequency_cm-1": 48, "symmetry": "A", "relative_intensity": 2, "raman_active": true, "kinetic_energy": "Bi 77%, Ta 19%"}, {"frequency_cm-1": 50, "symmetry": "A", "relative_intensity": 2, "raman_active": true, "kinetic_energy": "Bi 85%"}, {"frequency_cm-1": 53, "symmetry": "A", "relative_intensity": 0, "raman_active": true, "kinetic_energy": "Bi 88%"}, {"frequency_cm-1": 54, "symmetry": "A", "relative_intensity": 1, "raman_active": true, "kinetic_energy": "Bi 83%"}, {"frequency_cm-1": 58, "symmetry": "A", "relative_intensity": 1, "raman_active": true, "kinetic_energy": "Bi 86%"}, {"frequency_cm-1": 61, "symmetry": "A", "relative_intensity": 10, "raman_active": true, "kinetic_energy": "Bi 76%"}, {"frequency_cm-1": 62, "symmetry": "A", "relative_intensity": 2, "raman_active": true, "kinetic_energy": "Bi 69%, Ta 25%"}, {"frequency_cm-1": 63, "symmetry": "A", "relative_intensity": 1, "raman_active": true, "kinetic_energy": "Bi 79%"}, {"frequency_cm-1": 65, "symmetry": "A", "relative_intensity": 7, "raman_active": true, "kinetic_energy": "Bi 59%, Ta 33%"}, {"frequency_cm-1": 66, "symmetry": "A", "relative_intensity": 2, "raman_active": true, "kinetic_energy": "Bi 71%, Ta 23%"}, {"frequency_cm-1": 67, "symmetry": "A", "relative_intensity": 3, "raman_active": true, "kinetic_energy": "Bi 67%, Ta 24%"}, {"frequency_cm-1": 68, "symmetry": "A", "relative_intensity": 3, "raman_active": true, "kinetic_energy": "Bi 86%"}, {"frequency_cm-1": 70, "symmetry": "A", "relative_intensity": 1, "raman_active": true, "kinetic_energy": "Bi 65%, Ta 28%"}, {"frequency_cm-1": 72, "symmetry": "A", "relative_intensity": 0, "raman_active": true, "kinetic_energy": "Bi 66%, Ta 29%"}, {"frequency_cm-1": 74, "symmetry": "A", "relative_intensity": 13, "raman_active": true, "kinetic_energy": "Bi 77%"}, {"frequency_cm-1": 76, "symmetry": "A", "relative_intensity": 4, "raman_active": true, "kinetic_energy": "Bi 70%, Ta 18%"}, {"frequency_cm-1": 78, "symmetry": "A", "relative_intensity": 3, "raman_active": true, "kinetic_energy": "Bi 55%, Ta 39%"}, {"frequency_cm-1": 80, "symmetry": "A", "relative_intensity": 6, "raman_active": true, "kinetic_energy": "Bi 88%"}, {"frequency_cm-1": 83, "symmetry": "A", "relative_intensity": 21, "raman_active": true, "kinetic_energy": "Bi 80%"}, {"frequency_cm-1": 86, "symmetry": "A", "relative_intensity": 4, "raman_active": true, "kinetic_energy": "Bi 71%, Ta 16%"}, {"frequency_cm-1": 88, "symmetry": "A", "relative_intensity": 12, "raman_active": true, "kinetic_energy": "Bi 83%"}, {"frequency_cm-1": 92, "symmetry": "A", "relative_intensity": 32, "raman_active": true, "kinetic_energy": "Bi 52%, O 31%, Ta 17%"}, {"frequency_cm-1": 93, "symmetry": "A", "relative_intensity": 11, "raman_active": true, "kinetic_energy": "Bi 63%, Ta 21%, O 15%"}, {"frequency_cm-1": 96, "symmetry": "A", "relative_intensity": 12, "raman_active": true, "kinetic_energy": "Bi 71%, O 17%"}, {"frequency_cm-1": 97, "symmetry": "A", "relative_intensity": 3, "raman_active": true, "kinetic_energy": "Bi 73%, O 17%"}, {"frequency_cm-1": 102, "symmetry": "A", "relative_intensity": 12, "raman_active": true, "kinetic_energy": "Bi 57%, O 35%"}, {"frequency_cm-1": 104, "symmetry": "A", "relative_intensity": 17, "raman_active": true, "kinetic_energy": "Bi 50%, O 38%"}, {"frequency_cm-1": 106, "symmetry": "A", "relative_intensity": 23, "raman_active": true, "kinetic_energy": "Bi 51%, O 39%"}, {"frequency_cm-1": 111, "symmetry": "A", "relative_intensity": 7, "raman_active": true, "kinetic_energy": "Bi 67%, O 24%"}, {"frequency_cm-1": 111, "symmetry": "A", "relative_intensity": 12, "raman_active": true, "kinetic_energy": "Bi 58%, O 30%"}, {"frequency_cm-1": 113, "symmetry": "A", "relative_intensity": 0, "raman_active": true, "kinetic_energy": "O 52%, Bi 39%"}, {"frequency_cm-1": 116, "symmetry": "A", "relative_intensity": 4, "raman_active": true, "kinetic_energy": "Bi 54%, O 34%"}, {"frequency_cm-1": 120, "symmetry": "A", "relative_intensity": 1, "raman_active": true, "kinetic_energy": "Bi 52%, O 38%"}, {"frequency_cm-1": 121, "symmetry": "A", "relative_intensity": 8, "raman_active": true, "kinetic_energy": "Bi 50%, O 38%"}, {"frequency_cm-1": 122, "symmetry": "A", "relative_intensity": 9, "raman_active": true, "kinetic_energy": "Bi 57%, O 33%"}, {"frequency_cm-1": 125, "symmetry": "A", "relative_intensity": 10, "raman_active": true, "kinetic_energy": "Bi 65%, O 25%"}, {"frequency_cm-1": 125, "symmetry": "A", "relative_intensity": 7, "raman_active": true, "kinetic_energy": "Bi 50%, O 28%, Ta 22%"}, {"frequency_cm-1": 126, "symmetry": "A", "relative_intensity": 15, "raman_active": true, "kinetic_energy": "Bi 55%, O 31%"}, {"frequency_cm-1": 127, "symmetry": "A", "relative_intensity": 18, "raman_active": true, "kinetic_energy": "Bi 41%, O 36%, Ta 23%"}, {"frequency_cm-1": 131, "symmetry": "A", "relative_intensity": 7, "raman_active": true, "kinetic_energy": "O 43%, Bi 43%"}, {"frequency_cm-1": 134, "symmetry": "A", "relative_intensity": 12, "raman_active": true, "kinetic_energy": "Bi 62%, O 28%"}, {"frequency_cm-1": 139, "symmetry": "A", "relative_intensity": 100, "raman_active": true, "kinetic_energy": "O 48%, Bi 39%"}, {"frequency_cm-1": 144, "symmetry": "A", "relative_intensity": 52, "raman_active": true, "kinetic_energy": "O 50%, Bi 33%, Ta 17%"}, {"frequency_cm-1": 146, "symmetry": "A", "relative_intensity": 22, "raman_active": true, "kinetic_energy": "O 53%, Bi 31%, Ta 16%"}, {"frequency_cm-1": 147, "symmetry": "A", "relative_intensity": 43, "raman_active": true, "kinetic_energy": "O 53%, Bi 36%"}, {"frequency_cm-1": 151, "symmetry": "A", "relative_intensity": 20, "raman_active": true, "kinetic_energy": "Bi 56%, O 27%, Ta 17%"}, {"frequency_cm-1": 153, "symmetry": "A", "relative_intensity": 10, "raman_active": true, "kinetic_energy": "Bi 51%, O 32%, Ta 16%"}, {"frequency_cm-1": 155, "symmetry": "A", "relative_intensity": 3, "raman_active": true, "kinetic_energy": "Bi 61%, O 31%"}, {"frequency_cm-1": 158, "symmetry": "A", "relative_intensity": 48, "raman_active": true, "kinetic_energy": "O 49%, Bi 41%"}, {"frequency_cm-1": 161, "symmetry": "A", "relative_intensity": 19, "raman_active": true, "kinetic_energy": "Bi 42%, O 42%, Ta 16%"}, {"frequency_cm-1": 163, "symmetry": "A", "relative_intensity": 7, "raman_active": true, "kinetic_energy": "O 38%, Ta 38%, Bi 24%"}, {"frequency_cm-1": 165, "symmetry": "A", "relative_intensity": 3, "raman_active": true, "kinetic_energy": "O 43%, Bi 41%, Ta 16%"}, {"frequency_cm-1": 167, "symmetry": "A", "relative_intensity": 8, "raman_active": true, "kinetic_energy": "O 61%, Ta 21%, Bi 18%"}, {"frequency_cm-1": 176, "symmetry": "A", "relative_intensity": 31, "raman_active": true, "kinetic_energy": "O 76%"}, {"frequency_cm-1": 180, "symmetry": "A", "relative_intensity": 7, "raman_active": true, "kinetic_energy": "O 59%, Ta 23%, Bi 19%"}, {"frequency_cm-1": 182, "symmetry": "A", "relative_intensity": 12, "raman_active": true, "kinetic_energy": "O 70%, Ta 16%"}, {"frequency_cm-1": 187, "symmetry": "A", "relative_intensity": 11, "raman_active": true, "kinetic_energy": "O 59%, Ta 32%"}, {"frequency_cm-1": 190, "symmetry": "A", "relative_intensity": 15, "raman_active": true, "kinetic_energy": "O 67%, Ta 29%"}, {"frequency_cm-1": 194, "symmetry": "A", "relative_intensity": 24, "raman_active": true, "kinetic_energy": "O 61%, Ta 26%"}, {"frequency_cm-1": 195, "symmetry": "A", "relative_intensity": 3, "raman_active": true, "kinetic_energy": "Ta 51%, O 43%"}, {"frequency_cm-1": 197, "symmetry": "A", "relative_intensity": 10, "raman_active": true, "kinetic_energy": "O 53%, Ta 37%"}, {"frequency_cm-1": 202, "symmetry": "A", "relative_intensity": 6, "raman_active": true, "kinetic_energy": "O 75%, Ta 16%"}, {"frequency_cm-1": 208, "symmetry": "A", "relative_intensity": 21, "raman_active": true, "kinetic_energy": "O 76%, Ta 20%"}, {"frequency_cm-1": 210, "symmetry": "A", "relative_intensity": 20, "raman_active": true, "kinetic_energy": "O 72%, Ta 22%"}, {"frequency_cm-1": 213, "symmetry": "A", "relative_intensity": 12, "raman_active": true, "kinetic_energy": "O 77%, Ta 19%"}, {"frequency_cm-1": 218, "symmetry": "A", "relative_intensity": 39, "raman_active": true, "kinetic_energy": "O 76%, Ta 17%"}, {"frequency_cm-1": 219, "symmetry": "A", "relative_intensity": 4, "raman_active": true, "kinetic_energy": "O 82%"}, {"frequency_cm-1": 224, "symmetry": "A", "relative_intensity": 2, "raman_active": true, "kinetic_energy": "O 83%"}, {"frequency_cm-1": 225, "symmetry": "A", "relative_intensity": 17, "raman_active": true, "kinetic_energy": "O 80%"}, {"frequency_cm-1": 228, "symmetry": "A", "relative_intensity": 10, "raman_active": true, "kinetic_energy": "O 66%, Ta 24%"}, {"frequency_cm-1": 233, "symmetry": "A", "relative_intensity": 19, "raman_active": true, "kinetic_energy": "O 78%, Ta 15%"}, {"frequency_cm-1": 237, "symmetry": "A", "relative_intensity": 23, "raman_active": true, "kinetic_energy": "O 79%"}, {"frequency_cm-1": 239, "symmetry": "A", "relative_intensity": 24, "raman_active": true, "kinetic_energy": "O 81%"}, {"frequency_cm-1": 241, "symmetry": "A", "relative_intensity": 16, "raman_active": true, "kinetic_energy": "O 78%"}, {"frequency_cm-1": 242, "symmetry": "A", "relative_intensity": 2, "raman_active": true, "kinetic_energy": "O 71%, Ta 21%"}, {"frequency_cm-1": 246, "symmetry": "A", "relative_intensity": 2, "raman_active": true, "kinetic_energy": "O 82%"}, {"frequency_cm-1": 247, "symmetry": "A", "relative_intensity": 11, "raman_active": true, "kinetic_energy": "O 81%"}, {"frequency_cm-1": 251, "symmetry": "A", "relative_intensity": 7, "raman_active": true, "kinetic_energy": "O 78%, Ta 17%"}, {"frequency_cm-1": 253, "symmetry": "A", "relative_intensity": 4, "raman_active": true, "kinetic_energy": "O 85%"}, {"frequency_cm-1": 253, "symmetry": "A", "relative_intensity": 10, "raman_active": true, "kinetic_energy": "O 88%"}, {"frequency_cm-1": 259, "symmetry": "A", "relative_intensity": 7, "raman_active": true, "kinetic_energy": "O 93%"}, {"frequency_cm-1": 264, "symmetry": "A", "relative_intensity": 5, "raman_active": true, "kinetic_energy": "O 89%"}, {"frequency_cm-1": 268, "symmetry": "A", "relative_intensity": 7, "raman_active": true, "kinetic_energy": "O 87%"}, {"frequency_cm-1": 269, "symmetry": "A", "relative_intensity": 4, "raman_active": true, "kinetic_energy": "O 80%"}, {"frequency_cm-1": 277, "symmetry": "A", "relative_intensity": 5, "raman_active": true, "kinetic_energy": "O 83%"}, {"frequency_cm-1": 278, "symmetry": "A", "relative_intensity": 10, "raman_active": true, "kinetic_energy": "O 87%"}, {"frequency_cm-1": 284, "symmetry": "A", "relative_intensity": 13, "raman_active": true, "kinetic_energy": "O 85%"}, {"frequency_cm-1": 286, "symmetry": "A", "relative_intensity": 3, "raman_active": true, "kinetic_energy": "O 77%, Ta 19%"}, {"frequency_cm-1": 289, "symmetry": "A", "relative_intensity": 2, "raman_active": true, "kinetic_energy": "O 83%"}, {"frequency_cm-1": 293, "symmetry": "A", "relative_intensity": 19, "raman_active": true, "kinetic_energy": "O 83%"}, {"frequency_cm-1": 296, "symmetry": "A", "relative_intensity": 3, "raman_active": true, "kinetic_energy": "O 90%"}, {"frequency_cm-1": 309, "symmetry": "A", "relative_intensity": 4, "raman_active": true, "kinetic_energy": "O 94%"}, {"frequency_cm-1": 310, "symmetry": "A", "relative_intensity": 40, "raman_active": true, "kinetic_energy": "O 77%, Ta 20%"}, {"frequency_cm-1": 318, "symmetry": "A", "relative_intensity": 2, "raman_active": true, "kinetic_energy": "O 95%"}, {"frequency_cm-1": 322, "symmetry": "A", "relative_intensity": 12, "raman_active": true, "kinetic_energy": "O 91%"}, {"frequency_cm-1": 323, "symmetry": "A", "relative_intensity": 2, "raman_active": true, "kinetic_energy": "O 94%"}, {"frequency_cm-1": 325, "symmetry": "A", "relative_intensity": 12, "raman_active": true, "kinetic_energy": "O 82%, Ta 17%"}, {"frequency_cm-1": 329, "symmetry": "A", "relative_intensity": 1, "raman_active": true, "kinetic_energy": "O 96%"}, {"frequency_cm-1": 331, "symmetry": "A", "relative_intensity": 14, "raman_active": true, "kinetic_energy": "O 85%"}, {"frequency_cm-1": 336, "symmetry": "A", "relative_intensity": 3, "raman_active": true, "kinetic_energy": "O 95%"}, {"frequency_cm-1": 341, "symmetry": "A", "relative_intensity": 1, "raman_active": true, "kinetic_energy": "O 94%"}, {"frequency_cm-1": 342, "symmetry": "A", "relative_intensity": 1, "raman_active": true, "kinetic_energy": "O 94%"}, {"frequency_cm-1": 347, "symmetry": "A", "relative_intensity": 0, "raman_active": true, "kinetic_energy": "O 95%"}, {"frequency_cm-1": 351, "symmetry": "A", "relative_intensity": 3, "raman_active": true, "kinetic_energy": "O 93%"}, {"frequency_cm-1": 356, "symmetry": "A", "relative_intensity": 2, "raman_active": true, "kinetic_energy": "O 94%"}, {"frequency_cm-1": 361, "symmetry": "A", "relative_intensity": 6, "raman_active": true, "kinetic_energy": "O 94%"}, {"frequency_cm-1": 363, "symmetry": "A", "relative_intensity": 3, "raman_active": true, "kinetic_energy": "O 95%"}, {"frequency_cm-1": 370, "symmetry": "A", "relative_intensity": 8, "raman_active": true, "kinetic_energy": "O 97%"}, {"frequency_cm-1": 374, "symmetry": "A", "relative_intensity": 0, "raman_active": true, "kinetic_energy": "O 96%"}, {"frequency_cm-1": 375, "symmetry": "A", "relative_intensity": 0, "raman_active": true, "kinetic_energy": "O 96%"}, {"frequency_cm-1": 383, "symmetry": "A", "relative_intensity": 0, "raman_active": true, "kinetic_energy": "O 95%"}, {"frequency_cm-1": 386, "symmetry": "A", "relative_intensity": 1, "raman_active": true, "kinetic_energy": "O 97%"}, {"frequency_cm-1": 390, "symmetry": "A", "relative_intensity": 3, "raman_active": true, "kinetic_energy": "O 97%"}, {"frequency_cm-1": 394, "symmetry": "A", "relative_intensity": 6, "raman_active": true, "kinetic_energy": "O 97%"}, {"frequency_cm-1": 404, "symmetry": "A", "relative_intensity": 14, "raman_active": true, "kinetic_energy": "O 96%"}, {"frequency_cm-1": 411, "symmetry": "A", "relative_intensity": 4, "raman_active": true, "kinetic_energy": "O 99%"}, {"frequency_cm-1": 413, "symmetry": "A", "relative_intensity": 2, "raman_active": true, "kinetic_energy": "O 97%"}, {"frequency_cm-1": 416, "symmetry": "A", "relative_intensity": 8, "raman_active": true, "kinetic_energy": "O 98%"}, {"frequency_cm-1": 425, "symmetry": "A", "relative_intensity": 14, "raman_active": true, "kinetic_energy": "O 98%"}, {"frequency_cm-1": 428, "symmetry": "A", "relative_intensity": 9, "raman_active": true, "kinetic_energy": "O 98%"}, {"frequency_cm-1": 435, "symmetry": "A", "relative_intensity": 10, "raman_active": true, "kinetic_energy": "O 98%"}, {"frequency_cm-1": 446, "symmetry": "A", "relative_intensity": 6, "raman_active": true, "kinetic_energy": "O 97%"}, {"frequency_cm-1": 455, "symmetry": "A", "relative_intensity": 21, "raman_active": true, "kinetic_energy": "O 98%"}, {"frequency_cm-1": 459, "symmetry": "A", "relative_intensity": 7, "raman_active": true, "kinetic_energy": "O 98%", "motion": "stretches Ta–O"}, {"frequency_cm-1": 463, "symmetry": "A", "relative_intensity": 6, "raman_active": true, "kinetic_energy": "O 98%", "motion": "stretches Ta–O"}, {"frequency_cm-1": 469, "symmetry": "A", "relative_intensity": 21, "raman_active": true, "kinetic_energy": "O 98%"}, {"frequency_cm-1": 472, "symmetry": "A", "relative_intensity": 19, "raman_active": true, "kinetic_energy": "O 98%", "motion": "stretches Ta–O"}, {"frequency_cm-1": 474, "symmetry": "A", "relative_intensity": 10, "raman_active": true, "kinetic_energy": "O 98%", "motion": "stretches Ta–O"}, {"frequency_cm-1": 482, "symmetry": "A", "relative_intensity": 34, "raman_active": true, "kinetic_energy": "O 97%"}, {"frequency_cm-1": 486, "symmetry": "A", "relative_intensity": 10, "raman_active": true, "kinetic_energy": "O 98%", "motion": "stretches Ta–O"}, {"frequency_cm-1": 488, "symmetry": "A", "relative_intensity": 40, "raman_active": true, "kinetic_energy": "O 98%"}, {"frequency_cm-1": 492, "symmetry": "A", "relative_intensity": 6, "raman_active": true, "kinetic_energy": "O 97%"}, {"frequency_cm-1": 498, "symmetry": "A", "relative_intensity": 26, "raman_active": true, "kinetic_energy": "O 97%", "motion": "stretches Ta–O"}, {"frequency_cm-1": 520, "symmetry": "A", "relative_intensity": 13, "raman_active": true, "kinetic_energy": "O 98%", "motion": "stretches Ta–O"}, {"frequency_cm-1": 531, "symmetry": "A", "relative_intensity": 3, "raman_active": true, "kinetic_energy": "O 97%"}, {"frequency_cm-1": 541, "symmetry": "A", "relative_intensity": 3, "raman_active": true, "kinetic_energy": "O 97%"}, {"frequency_cm-1": 543, "symmetry": "A", "relative_intensity": 16, "raman_active": true, "kinetic_energy": "O 98%", "motion": "stretches Ta–O"}, {"frequency_cm-1": 550, "symmetry": "A", "relative_intensity": 25, "raman_active": true, "kinetic_energy": "O 99%", "motion": "stretches Ta–O"}, {"frequency_cm-1": 558, "symmetry": "A", "relative_intensity": 47, "raman_active": true, "kinetic_energy": "O 98%", "motion": "stretches Ta–O"}, {"frequency_cm-1": 564, "symmetry": "A", "relative_intensity": 2, "raman_active": true, "kinetic_energy": "O 99%", "motion": "stretches Ta–O"}, {"frequency_cm-1": 568, "symmetry": "A", "relative_intensity": 17, "raman_active": true, "kinetic_energy": "O 98%", "motion": "stretches Ta–O"}, {"frequency_cm-1": 570, "symmetry": "A", "relative_intensity": 30, "raman_active": true, "kinetic_energy": "O 99%", "motion": "stretches Ta–O"}, {"frequency_cm-1": 588, "symmetry": "A", "relative_intensity": 49, "raman_active": true, "kinetic_energy": "O 97%"}, {"frequency_cm-1": 596, "symmetry": "A", "relative_intensity": 1, "raman_active": true, "kinetic_energy": "O 97%", "motion": "stretches Ta–O"}, {"frequency_cm-1": 598, "symmetry": "A", "relative_intensity": 1, "raman_active": true, "kinetic_energy": "O 97%", "motion": "stretches Ta–O"}, {"frequency_cm-1": 606, "symmetry": "A", "relative_intensity": 11, "raman_active": true, "kinetic_energy": "O 98%", "motion": "stretches Ta–O"}, {"frequency_cm-1": 615, "symmetry": "A", "relative_intensity": 6, "raman_active": true, "kinetic_energy": "O 97%", "motion": "stretches Ta–O"}, {"frequency_cm-1": 639, "symmetry": "A", "relative_intensity": 0, "raman_active": true, "kinetic_energy": "O 96%", "motion": "stretches Ta–O"}, {"frequency_cm-1": 644, "symmetry": "A", "relative_intensity": 8, "raman_active": true, "kinetic_energy": "O 97%", "motion": "stretches Ta–O"}, {"frequency_cm-1": 652, "symmetry": "A", "relative_intensity": 8, "raman_active": true, "kinetic_energy": "O 98%", "motion": "stretches Ta–O"}, {"frequency_cm-1": 668, "symmetry": "A", "relative_intensity": 17, "raman_active": true, "kinetic_energy": "O 96%", "motion": "stretches Ta–O"}, {"frequency_cm-1": 677, "symmetry": "A", "relative_intensity": 29, "raman_active": true, "kinetic_energy": "O 97%", "motion": "stretches Ta–O"}, {"frequency_cm-1": 733, "symmetry": "A", "relative_intensity": 1, "raman_active": true, "kinetic_energy": "O 98%", "motion": "stretches Ta–O"}, {"frequency_cm-1": 756, "symmetry": "A", "relative_intensity": 5, "raman_active": true, "kinetic_energy": "O 99%", "motion": "stretches Ta–O"}, {"frequency_cm-1": 855, "symmetry": "A", "relative_intensity": 8, "raman_active": true, "kinetic_energy": "O 100%", "motion": "stretches Ta–O"}, {"frequency_cm-1": 861, "symmetry": "A", "relative_intensity": 26, "raman_active": true, "kinetic_energy": "O 98%", "motion": "stretches Ta–O"}, {"frequency_cm-1": 873, "symmetry": "A", "relative_intensity": 1, "raman_active": true, "kinetic_energy": "O 99%", "motion": "stretches Ta–O"}, {"frequency_cm-1": 910, "symmetry": "A", "relative_intensity": 0, "raman_active": true, "kinetic_energy": "O 100%", "motion": "stretches Ta–O"}]}, "ground_state": {"method": "r²SCAN", "program": "dft", "energy_above_hull_meV_per_atom": 3, "magnetic_order": "none"}, "notes_on_the_results": {"notes": ["The Born charges, as means over directions and each element's atoms, are 4.49 for Bi, 7.75 for Ta and −3.04 for O. A line's dipole needn't follow from the mean Born charges, since their principal values run from 2.82 to 5.60 for Bi and from −7.32 to −1.15 for O.", "The remaining notes are on the crystal's structure and ground state.", "The ground state's band edges weren't searched for again with spin–orbit coupling, so its gap with that may be too wide.", "Without spin–orbit coupling, a wide gap in r²SCAN of an oxide of Bi is typically within about 10% of the measured edge of absorption."]}, "run_times": {"this_property": ["r²SCAN DFPT Γ-point phonons, permittivity and Born charges with their ground state (56 atoms, 12 k-points, further k-points of its own for the field's response): 12 min on 16 vCPUs (AMD EPYC)."]}}